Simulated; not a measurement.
{"formula": "HfTiMnFe", "space_group": "F-43m", "property": "optical response and colour of a metal", "method": {"name": "r²SCAN", "program": "dft", "known_error": "In our tests on 21 metals, its reflectance near 633 nm missed the measured one by 4 percentage points in the median, but by 19 to 28 in copper, TiN and AuAl₂, and in an earlier test by 38 in VN."}, "notes": ["The spectrum is that of independent particles, without local fields or spin–orbit coupling. The free electrons' damping isn't calculated, but taken as 0.1 eV. The transitions between bands are smeared by 0.1 eV, and their lifetimes, which would smooth peaks and dips, are left out.", "A reflectance is a flat surface's at normal incidence, and the colour is that of its mirror reflection in daylight. They and ε are means over polarisations. The film is free-standing and has that mean ε, and the sunlight is AM1.5G. The sphere is far smaller than the wavelength, and a value for a range is a mean over photon energy. The dip is the lowest clear local minimum from 390 to 750 nm, and its place is only rough.", "These are the figures of the magnetic order that is given, and can change much with that order. The plasma energy and colour can be far off if the moments are false.", "The lowest plasmon is taken as the first energy at which ε₁ rises through zero with an ε₂ under 2, or under 5 if that zero is sharp. The strongest peak of energy loss can lie far higher. Over 8 eV ε₁ often grazes zero, so the plasmon can be many eV wide, and another zero could have counted. Its energy hasn't been tested against measurement.", "The remaining notes are on the crystal's structure and ground state.", "r²SCAN puts the magnetic metals Cr, Fe and Co too low in energy beside many of their compounds, so one that has been made can seem unstable, most of all where that element is among its competing phases.", "r²SCAN can give a metal moments that are too large, or that the real one lacks, and can choose the wrong order."], "values": {"unscreened_plasma_energy_of_free_electrons_eV": 5.72, "lowest_plasmon_eV": 15.38, "interband_onset_eV": null, "reflectance_percent": {"450 nm": 42, "550 nm": 46, "633 nm": 44, "650 nm": 44}, "permittivity_at_633_nm": {"ε1": 2.8, "ε2": 13}, "dip_in_reflectance": {"wavelength_nm": 440, "reflectance_percent": 42}, "interband_ε2": {"0.5 eV": 30, "0.75 eV": 22, "1 eV": 23, "1.25 eV": 15, "1.5 eV": 12, "2 eV": 13, "3 eV": 14, "5 eV": 14}, "colour_CIELAB": {"L*": 73, "a*": -3, "b*": 3, "C*": 4}, "sunlight_absorbed_by_an_opaque_piece_percent": 43, "daylight_through_a_10_nm_film_percent": 30, "absorption_of_a_small_sphere_in_water_um2_per_um3": {"400 to 700 nm": 16, "700 to 1350 nm": 8.4}, "mean_interband_ε2_from_800_to_2500_nm": 19}, "structure": {"cell": {"a": 6.313}, "sites": [["Hf", "4a", 0, 0, 0], ["Ti", "4b", 0.5, 0.5, 0.5], ["Mn", "4c", 0.25, 0.25, 0.25], ["Fe", "4d", 0.75, 0.75, 0.75]], "relaxed_in": "r²SCAN", "starting_structure": "a calculated one from the Alexandria database"}, "ground_state": {"method": "r²SCAN", "program": "dft", "energy_above_hull_meV_per_atom": 101, "magnetic_order": "ferrimagnetic"}, "notes_on_the_results": {"notes": ["The mean ε₁ first rises through zero at 1.75 eV, but with an ε₂ of 12 that is too damped to count as a plasmon. The lowest zero that is sharp, or has little loss, is the plasmon at 15.38 eV.", "Up to 8 eV, the mean ε₂ of the transitions between bands has a local peak of 15 at 2.2 eV. It is already over 1 at 0.3 eV, the lowest energy that is looked at, so no onset is given. A clear window, in which it stays under 1 just above the plasmon, is looked for only where the plasmon lies under 5 eV.", "The absorption of a small sphere of it in water has no strong, clear peak between 0.5 and 5 eV, but rises to 39 μm² per μm³ by 5 eV. The sphere's plasmon needs ε₁ near −3.5 and a small ε₂."]}, "run_times": {"this_property": ["r²SCAN single point with independent-particle optics (4 atoms, 15×15×15 k-mesh, 77 bands, k·p interpolation between the k-points, spin-polarised): 2.9 min on 4 vCPUs (Intel Xeon)."]}}